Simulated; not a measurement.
{"material": "A free film of brookite (Pbca) TiO2 with (010) faces, 6 layers of cations thick, at its crystal's own lattice, with 5 × (H2O taken up) on each face of the cell", "series": ["A free film of brookite (Pbca) TiO2 with (010) faces, 6 layers of cations thick, at its crystal's own lattice, with both faces ended alike. What changes is the ending.", "A free film of brookite (Pbca) TiO2 with (010) faces, 6 layers of cations thick, at its crystal's own lattice, with n × (H2O taken up) on each face of the cell. What changes is the number n."], "method": "Plane-wave PAW DFT in VASP 6.6.1, with static nuclei and a 600 eV cutoff, on a neutral periodic film of Ti24O58H20 with 14 Å of vacuum and a dipole correction. It was cut from the crystal's r²SCAN+rVV10 structure (indexed on a cell of 9.167, 5.441 and 5.123 Å at 90.0°, 90.0° and 90.0°), with a face of 5.123 × 9.167 Å at 90.0°. Energies are on a 2×1 k-mesh that is shifted off Γ. Levels are on a 2×2 one with Γ, which can miss a band's edge, and so are HSE06's energies, as differences from r²SCAN+rVV10's. One-shot HSE06 is HSE06's energy and levels on r²SCAN+rVV10's orbitals, without self-consistency. There is no vibrational energy, substrate or electrode. The learned potential PET-MAD, with an electrostatic term of ours, relaxed 3655 arrangements of a face on 3 cuts of the crystal, with the inside held, and then 96 whole films. With its steps, r²SCAN+rVV10 relaxed 8 structures, and this is the lowest that keeps the phase. The others ended +0.03, +0.03, +0.05, +0.07, +0.09, +0.11 and +0.41 eV from it. No larger cell was searched, and no other phase unless the film fell into it. Every atom was free, with no symmetry. The other functionals' values are single points on that structure and on its crystal's. By our own marks, a film keeps its phase if at most a twentieth of its middle layers' bonds break, as few are new, and as vectors they lie within 0.35 Å of the crystal's on average. A bond that moves by over 1.2 Å counts as broken.", "known_errors": ["r²SCAN+rVV10's adsorption energies of water, with no vibrations, against 10 heats measured on oxides' powders: 39% off on average (our mark is 25%), and 10 are too large in size; the changes between them are 59% off (mark 50%), and 26 of 33 go the right way. This missed our marks.", "r²SCAN+rVV10's adsorption energies of water and ammonia, with no vibrations, against 6 from thermal desorption off single faces of TiO2 and MgO: 24% off on average (our mark is 25%), and 5 are too large in size; the changes between them are 40% off (mark 50%), and 6 of 6 go the right way. This met our marks.", "r²SCAN+rVV10's surface energies with water, against 7 measured on powders: 62% off on average (our mark is 25%), and 0 are too large in size; the changes between them are 92% off (mark 50%), and 13 of 17 go the right way. This missed our marks.", "The crystals' ionisation energies in HSE06, one-shot or self-consistent, against 9 from photoemission on oxides and GaN: 7% off on average (our mark is 10%), and 3 are too large in size; the changes between them are 71% off (mark 50%), and 24 of 27 go the right way. This missed our marks.", "A search with twice the effort, from another seed, found a lower form, by over 0.02 J/m², in 3 of 34 films with an ending or moved ions that keep their phase. The largest gain was 0.09 J/m², or 8% of their mean surface energy.", "The records give the forms so found, but a film with no such start may have missed as much.", "With hydrogen on the faces, the levels depend on which of several nearly tied arrangements is lowest. In 33 of our first 94 watered films with several forms, those within 0.1 eV of each other differed by over 0.5 eV in the vacuum's step, and by up to 1.9 eV, or 30% of an ionisation energy.", "In PBEsol, Quantum ESPRESSO's energies for each area differ from VASP's by 1.1% on average, in 82 of our bare films.", "On average over the 83 of our bare TiO2 films that had both, one-shot HSE06 differs from self-consistent HSE06 by 1.2% in the energy for each area, -0.04 eV (-0.4%) in the ionisation energy and +0.40 eV (+10.1%) in the gap.", "All these functionals put the anatase, brookite and α-PbO₂-type crystals under rutile, but calorimetry has the first two 27 and 7 meV per cation over it (Ranade et al., 2002), so comparisons of TiO2's phases are biased against rutile."], "doubts": ["Some of these results are doubtful; see the notes after them."], "thickness_at_the_crystal's_density_nm": 1.63, "r²SCAN+rVV10_phase": "Of the 72 bonds that its middle has as cut, it has broken 0, and it has made 0 new. As vectors they lie 0.02 Å from the crystal's. The coordination there is 5.8. So it keeps its phase.", "energies": {"about": "The film's energy over that of its crystal and the gases, for the area of its two faces, so it's their mean. The cell takes up 10 H2O, as free molecules at 0 K.", "surface_energy_J_per_m2": {"r²SCAN+rVV10": -0.607, "r²SCAN": -0.574, "PBEsol": -0.666, "LDA": -1.106, "one-shot HSE06": -0.393}, "the_compound's_usual_phase": "rutile (P4₂/mnm)", "the_film's_energy_over_that_phase's_crystal_and_the_gases_meV_per_cation": {"r²SCAN+rVV10": -164.0, "r²SCAN": -169.0, "PBEsol": -204.6, "LDA": -301.8, "one-shot HSE06": -138.7}, "its_own_crystal's_part_of_that_meV_per_cation": {"r²SCAN+rVV10": -15.8, "r²SCAN": -28.7, "PBEsol": -41.9, "LDA": -31.7, "one-shot HSE06": -42.7}, "coverage": "10.65 × (H2O taken up) per nm²", "energy_of_the_change_from_the_bare_film_eV": {"for": "each (H2O taken up)", "r²SCAN+rVV10": -1.108, "r²SCAN": -0.959, "PBEsol": -0.947, "LDA": -1.347, "one-shot HSE06": -0.763, "methods_agree_on_the_sign": "yes"}}, "r²SCAN+rVV10_stress": {"about": "The film's stress beyond its crystal's, as the mean of its two faces. It's positive where a face would shrink, and x is along the cell's first axis.", "surface_stress_N_per_m": {"xx": -0.99, "yy": 0.76, "xy": -0.19}}, "levels_eV": {"the_top's_vacuum_over_the_bottom's": {"r²SCAN+rVV10": 0.0, "r²SCAN": 0.0, "PBEsol": 0.0, "LDA": 0.0}, "about_the_edges": "Against the vacuum beside each face. The film's own edges are its last filled and first empty levels, wherever in the film they lie. The crystal's edges are those of the bulk, placed by the mean potential at the middle layers' cations, so they leave out surface states and confinement.", "the_film's_own_edges": {"r²SCAN+rVV10": {"top": {"ionisation_energy": 7.16, "electron_affinity": 4.25}, "bottom": {"ionisation_energy": 7.16, "electron_affinity": 4.25}, "gap": 2.91}, "one-shot HSE06": {"top": {"ionisation_energy": 7.86, "electron_affinity": 3.43}, "bottom": {"ionisation_energy": 7.86, "electron_affinity": 3.43}, "gap": 4.44}}, "the_crystal's_edges": {"r²SCAN+rVV10": {"top": {"ionisation_energy": 7.1, "electron_affinity": 4.38}, "bottom": {"ionisation_energy": 7.1, "electron_affinity": 4.38}, "gap": 2.72}, "one-shot HSE06": {"top": {"ionisation_energy": 7.79, "electron_affinity": 3.56}, "bottom": {"ionisation_energy": 7.79, "electron_affinity": 3.56}, "gap": 4.23}}, "change_in_the_crystal's_ionisation_energy_from_the_bare_film_as_the_faces'_mean": {"r²SCAN+rVV10": -0.34, "one-shot HSE06": -0.33, "methods_agree_on_the_sign": "yes"}}, "r²SCAN+rVV10_structure": {"about": "Coordinations are Hoppe's effective ones, with their weighted bond lengths. An anion's charge is Bader's, with its hydrogens'. A face's anions are those down to 1.2 Å under its outer layer of cations.", "space_group_within_0.05_A": "Pc", "its_cut_leaves_two_like_faces": true, "the_crystal": {"coordination": 5.8, "bond_A": 1.943, "bader_charge_e": 2.35, "anions": ["16 O on 3 cations at 1.96 Å, -1.18 e"]}, "layers_of_cations_from_the_top": {"coordination": [5.6, 5.8, 5.8, 5.8, 5.8, 5.6], "bond_A": [1.939, 1.944, 1.943, 1.943, 1.944, 1.939], "bader_charge_e": [2.35, 2.35, 2.35, 2.35, 2.35, 2.35]}, "spacings_between_them_A": [2.729, 2.726, 2.721, 2.726, 2.729], "their_changes_from_the_crystal's_percent": [0.3, 0.2, 0.0, 0.2, 0.3], "each_face's_anions_and_any_foreign_ones_inside": {"top": ["2 O on 2 cations at 1.85 Å, -1.13 e", "4 O on 3 cations at 1.97 Å, -1.18 e", "2 OH on 1 cation at 1.96 Å, -0.62 e", "2 OH on 2 cations at 2.01 Å, -0.61 e", "1 OH2 on 0 cations, +0.02 e", "2 OH2 on 1 cation at 2.12 Å, +0.01 e"], "bottom": ["2 O on 2 cations at 1.85 Å, -1.13 e", "4 O on 3 cations at 1.97 Å, -1.18 e", "2 OH on 1 cation at 1.96 Å, -0.62 e", "2 OH on 2 cations at 2.01 Å, -0.61 e", "1 OH2 on 0 cations, +0.02 e", "2 OH2 on 1 cation at 2.12 Å, +0.01 e"]}, "cell_A": [[5.123, 0.0, 0.0], [0.0, 9.167, 0.0], [0.0, 0.0, 34.2]], "fractional_positions": {"O": "0.0527 0.7682 0.7948; 0.0008 0.2627 0.7618; 0.7801 0.5135 0.7604; 0.4976 0.7590 0.7600; 0.7365 0.0072 0.7595; 0.3060 0.5069 0.7238; 0.1961 0.0093 0.7221; 0.5393 0.2290 0.7152; 0.9570 0.7242 0.7125; 0.0423 0.2655 0.6816; 0.4553 0.7638 0.6805; 0.8025 0.9856 0.6779; 0.6902 0.4864 0.6772; 0.1842 0.4921 0.6435; 0.3129 0.9910 0.6430; 0.5353 0.2721 0.6362; 0.9644 0.7745 0.6353; 0.0343 0.2321 0.6018; 0.4647 0.7320 0.6014; 0.8155 0.5114 0.5962; 0.6839 0.0118 0.5962; 0.3159 0.5102 0.5637; 0.1831 0.0107 0.5636; 0.5339 0.2305 0.5571; 0.9646 0.7300 0.5568; 0.0343 0.2704 0.5223; 0.4639 0.7705 0.5223; 0.8150 0.9908 0.5162; 0.6827 0.4906 0.5161; 0.1826 0.4907 0.4839; 0.3149 0.9908 0.4838; 0.9638 0.7705 0.4777; 0.5342 0.2704 0.4777; 0.4645 0.7300 0.4432; 0.0337 0.2305 0.4429; 0.6829 0.0107 0.4364; 0.8156 0.5102 0.4363; 0.3152 0.5114 0.4038; 0.1836 0.0118 0.4038; 0.9643 0.7320 0.3986; 0.5340 0.2321 0.3982; 0.4640 0.7745 0.3647; 0.0349 0.2721 0.3638; 0.8124 0.9910 0.3570; 0.6838 0.4921 0.3565; 0.1897 0.4864 0.3228; 0.3020 0.9856 0.3221; 0.9548 0.7637 0.3195; 0.5418 0.2654 0.3184; 0.4565 0.7241 0.2875; 0.0388 0.2290 0.2848; 0.6956 0.0093 0.2779; 0.8055 0.5069 0.2762; 0.2360 0.0071 0.2405; 0.9973 0.7589 0.2400; 0.2798 0.5134 0.2397; 0.5005 0.2625 0.2382; 0.5523 0.7668 0.2052", "H": "0.9546 0.6829 0.7862; 0.7234 0.0632 0.7833; 0.9642 0.8494 0.7821; 0.6410 0.5018 0.7791; 0.3195 0.7596 0.7730; 0.9212 0.3648 0.7603; 0.1874 0.2771 0.7603; 0.5664 0.8613 0.7598; 0.1578 0.5743 0.7206; 0.3478 0.0746 0.7198; 0.8473 0.0747 0.2802; 0.6574 0.5743 0.2794; 0.0657 0.8612 0.2402; 0.6871 0.2768 0.2398; 0.4211 0.3647 0.2397; 0.8193 0.7591 0.2270; 0.1405 0.5015 0.2210; 0.4636 0.8480 0.2179; 0.2236 0.0630 0.2167; 0.4544 0.6815 0.2139", "Ti": "0.6459 0.6280 0.7159; 0.8516 0.1245 0.7155; 0.3685 0.3602 0.6831; 0.1358 0.8607 0.6827; 0.8655 0.3740 0.6355; 0.6332 0.8720 0.6345; 0.3577 0.1287 0.6040; 0.1394 0.6278 0.6039; 0.8598 0.1306 0.5552; 0.6392 0.6304 0.5549; 0.3607 0.3717 0.5245; 0.1375 0.8721 0.5245; 0.6374 0.8722 0.4755; 0.8606 0.3718 0.4755; 0.1390 0.6304 0.4451; 0.3595 0.1307 0.4448; 0.6391 0.6278 0.3961; 0.8573 0.1287 0.3960; 0.1328 0.8720 0.3655; 0.3650 0.3740 0.3645; 0.6353 0.8607 0.3173; 0.8679 0.3602 0.3169; 0.3509 0.1244 0.2845; 0.1454 0.6280 0.2841"}}, "notes_on_the_results": {"doubts": ["Some of its molecules are on no cation, and can turn at little cost, so its levels and the vacuum's step are those of just one of many nearly tied arrangements."]}, "run_times": ["a crystal's r²SCAN+rVV10 relaxation in VASP, with steps from PET-MAD (24 atoms): 976 s on 16 vCPUs (Intel Xeon).", "a search of the faces with the learned potential PET-MAD, 9 runs (72 to 102 atoms): 249 to 2,569 s each on 16 vCPUs (AMD EPYC, Intel Xeon).", "a film's r²SCAN+rVV10 relaxation in VASP, with steps from PET-MAD (72 atoms): 1,077 s on 16 vCPUs (Intel Xeon).", "a film's r²SCAN+rVV10 relaxation in VASP, with steps from PET-MAD, 8 runs (102 atoms): 841 to 1,776 s each on 32 vCPUs (AMD EPYC, Intel Xeon).", "relaxations with the learned potential PET-MAD, 3 runs (72 to 102 atoms): 33 to 57 s each on 8 vCPUs (AMD EPYC, Intel Xeon).", "a film's single points in VASP, in r²SCAN+rVV10, r²SCAN, PBEsol and the LDA, with Bader's charges by critic2 (102 atoms): 1,527 s on 32 vCPUs (AMD EPYC).", "a film's one-shot HSE06 single point in VASP, after one in r²SCAN+rVV10, 2 runs (72 to 102 atoms): 1,507 to 2,444 s each on 32 vCPUs (AMD EPYC, Intel Xeon).", "a crystal's single points in VASP, in r²SCAN+rVV10, r²SCAN, PBEsol and the LDA, with Bader's charges by critic2, 2 runs (6 to 24 atoms): 170 to 561 s each on 8 vCPUs (AMD EPYC).", "a crystal's one-shot HSE06 single point in VASP, after one in r²SCAN+rVV10, 2 runs (24 atoms): 275 to 318 s each on 16 vCPUs (AMD EPYC).", "a crystal's single points in VASP, in r²SCAN+rVV10, r²SCAN, PBEsol and the LDA, with Bader's charges by critic2 (24 atoms): 640 s on 16 vCPUs (AMD EPYC).", "a crystal's r²SCAN+rVV10 relaxation in VASP, with steps from PET-MAD (6 atoms): 218 s on 8 vCPUs (AMD EPYC).", "a crystal's one-shot HSE06 single point in VASP, after one in r²SCAN+rVV10 (6 atoms): 351 s on 8 vCPUs (AMD EPYC).", "a film's single points in VASP, in r²SCAN+rVV10, r²SCAN, PBEsol and the LDA, with Bader's charges by critic2 (72 atoms): 1,986 s on 16 vCPUs (AMD EPYC).", "a molecule's r²SCAN+rVV10 relaxation in VASP, and its single points in the other functionals (3 atoms): 457 s on 16 vCPUs (AMD EPYC)."]}